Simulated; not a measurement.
{"pair": "I–Hg", "atomic_numbers": [53, 80], "series": ["Short-range repulsion between I and another atom", "Short-range repulsion between Hg and another atom"], "about": "The energy of two neutral atoms as they're pushed together, over that of the separate atoms in the same method. It sets how an ion scatters and slows in plasma etching, sputtering and implantation. Each value is that of the lowest electronic state found with the nuclei at rest. A real collision can be too fast to stay in that state, and can eject electrons, and in a solid the neighbours change the last few eV.", "method": "All-electron calculations in PySCF, spin-unrestricted, with scalar relativity (spin-free X2C), Gaussian nuclei, density fitting and no spin–orbit coupling. The basis is Dyall's uncontracted all-electron triple-zeta one, to which we added even-tempered diffuse functions, and d and f functions in its gaps. It has no counterpoise correction. Of the functionals, r²SCAN is the main one, and only ωB97M-V has a term for dispersion.", "search": "At each distance r²SCAN searched the spins and the numbers of filled σ, π, δ and φ orbitals, in the like double-zeta basis, with real orbitals and the symmetry C2v. It moved one electron at a time, tried the neighbouring distances' configurations and orbitals, and tried opposite spins on the two atoms. The other methods ranked up to twelve of its configurations within 2 eV of its lowest, in that basis. Its own lowest few and each of theirs were then run in the triple-zeta basis, where each method gives its lowest. They all start from r²SCAN's orbitals, so they can miss a state that it puts higher or lacks, as where Hartree–Fock would part the two spins further, or slide into another of the same symmetry. No solution's stability was tested, so one may be a saddle point, and too high. For each free atom, up to eight within 2 eV were run in every method. A d-block atom was also run from every high-spin filling of its s and d orbitals, and of their hybrids. Under about 100 eV, Hartree–Fock then made a like search of its own for the pair, and gives the lower of its two results. MP2 and CCSD(T) weren't run on that search's states.", "correlated_methods": "CCSD(T) is unrestricted MP2 in the triple-zeta basis, plus the difference between CCSD(T) and MP2 in the double-zeta one, without its highest empty orbitals. For the pair it's the lowest over the configurations that are lowest in r²SCAN, ωB97M-V or MP2. A run with an amplitude over 0.6 has broken down, and isn't counted, for the pair or for an atom. CCSD(T) also needs the same Hartree–Fock determinant in both bases. So under 100 eV it isn't given where a jump in the difference between their MP2 correlation energies suggests otherwise, as at about 0.2% of points. MP2 and CCSD(T) correlate the outer 19 of the 133 electrons, and are given only at distances where a gap still lies between those and the rest. In MP2 tests of four heavy pairs that freeze shallow shells, that raised the repulsion by up to 4% at 20 to 110 eV, and by up to 16% at a few eV.", "formulas": "ZBL, Kr–C and Molière aren't calculations of this pair. They're the general screened Coulomb formulas that simulators of sputtering and implantation use, with the last two on Firsov's screening length, as in SDTrimSP's manual (Mutzke et al., report IPP 2019-02).", "numerical_checks": "A sample of 89 pairs was searched again, about twice as widely. Atoms with open d shells are the hardest to search, and there is one such atom in 39 of those pairs, and two in 14. Of the sample's 1845 distances, the second search was over 0.05 eV lower at 5 (at worst by 0.08 eV, for Mg–La at 2.2 Å, or 4% of its energy of 2.11 eV), and the first at 4 (at worst by 0.12 eV, for Br–Zr at 2 Å, or 7.1% of its energy of -1.67 eV). At 24 test geometries of 12 pairs, a much finer grid, exact integrals on the same density, and dropping fewer nearly dependent functions each moved r²SCAN's repulsion by at most 0.004 eV, and at most 0.7%.", "lab_check": "This sort of pair hasn't been checked against measurements, which we have only for pairs of noble gases. Pairs of noble gases missed our check against 26 curves of 14 pairs, which were fitted to the scattering of fast beams between 1954 and 1974, and mostly come from one review (Leonas, Sov. Phys. Usp. 15, 266 (1973)). At the middles of those curves, from 0.4 to 78 eV, r²SCAN's closest approach is off by a mean 5.4% (the mark was 5%, the signed mean is +3.7% and the worst 13%), CCSD(T)'s by 5.4% and the ZBL formula's by 9.7%. In its changes between pairs, of a mean 0.61 Å, r²SCAN is off by 21% (the mark was a third), with the right sign in 219 of the 222 over 0.1 Å.", "free_atoms_in_r²SCAN": {"I": {"spin": 1, "highest_filled_level_eV": -7.0}, "Hg": {"spin": 0, "highest_filled_level_eV": -7.01}}, "energies_eV": [{"distance_Å": 0.4, "r²SCAN": 9015.4, "LDA": 8992.7, "PBE0": 9009.8, "ωB97M-V": 9014.8, "Hartree–Fock": 9026.0, "ZBL": 9975.4, "Kr–C": 8587.0, "Molière": 10465.3}, {"distance_Å": 0.45, "r²SCAN": 6318.5, "LDA": 6299.3, "PBE0": 6314.5, "ωB97M-V": 6318.8, "Hartree–Fock": 6330.1, "MP2": 6327.6, "CCSD(T)": 6328.2, "ZBL": 7014.7, "Kr–C": 5955.8, "Molière": 7537.5}, {"distance_Å": 0.5, "r²SCAN": 4587.4, "LDA": 4570.7, "PBE0": 4584.6, "ωB97M-V": 4588.4, "Hartree–Fock": 4600.8, "MP2": 4597.6, "CCSD(T)": 4598.3, "ZBL": 5046.5, "Kr–C": 4225.4, "Molière": 5509.7}, {"distance_Å": 0.6, "r²SCAN": 2579.9, "LDA": 2565.9, "PBE0": 2578.4, "ωB97M-V": 2582.0, "Hartree–Fock": 2596.3, "MP2": 2591.6, "CCSD(T)": 2592.8, "ZBL": 2753.5, "Kr–C": 2243.2, "Molière": 3038.8}, {"distance_Å": 0.7, "r²SCAN": 1499.1, "LDA": 1488.4, "PBE0": 1498.6, "ωB97M-V": 1501.5, "Hartree–Fock": 1515.2, "MP2": 1507.7, "CCSD(T)": 1509.9, "ZBL": 1584.0, "Kr–C": 1255.7, "Molière": 1726.7}, {"distance_Å": 0.8, "r²SCAN": 907.7, "LDA": 899.2, "PBE0": 907.4, "ωB97M-V": 909.8, "Hartree–Fock": 919.5, "MP2": 914.9, "CCSD(T)": 916.3, "ZBL": 948.2, "Kr–C": 729.6, "Molière": 1002.1}, {"distance_Å": 0.9, "r²SCAN": 571.4, "LDA": 564.1, "PBE0": 571.0, "ωB97M-V": 572.9, "Hartree–Fock": 580.7, "MP2": 577.3, "CCSD(T)": 578.2, "ZBL": 585.9, "Kr–C": 435.4, "Molière": 590.9}, {"distance_Å": 1.0, "r²SCAN": 362.7, "LDA": 357.0, "PBE0": 362.3, "ωB97M-V": 363.7, "Hartree–Fock": 370.4, "MP2": 366.8, "CCSD(T)": 367.9, "ZBL": 372.0, "Kr–C": 264.9, "Molière": 352.8}, {"distance_Å": 1.1, "r²SCAN": 231.7, "LDA": 227.3, "PBE0": 231.4, "ωB97M-V": 232.4, "Hartree–Fock": 237.1, "MP2": 234.5, "CCSD(T)": 235.3, "ZBL": 241.9, "Kr–C": 163.5, "Molière": 212.8}, {"distance_Å": 1.2, "r²SCAN": 149.4, "LDA": 146.0, "PBE0": 149.2, "ωB97M-V": 149.9, "Hartree–Fock": 153.3, "MP2": 151.2, "CCSD(T)": 151.9, "ZBL": 160.7, "Kr–C": 102.0, "Molière": 129.4}, {"distance_Å": 1.3, "r²SCAN": 97.27, "LDA": 94.6, "PBE0": 97.15, "ωB97M-V": 97.67, "Hartree–Fock": 100.2, "MP2": 98.38, "CCSD(T)": 99.01, "ZBL": 108.8, "Kr–C": 64.21, "Molière": 79.23}, {"distance_Å": 1.4, "r²SCAN": 63.86, "LDA": 61.7, "PBE0": 63.81, "ωB97M-V": 64.21, "Hartree–Fock": 66.22, "MP2": 64.56, "CCSD(T)": 65.13, "ZBL": 75.0, "Kr–C": 40.7, "Molière": 48.81}, {"distance_Å": 1.5, "r²SCAN": 42.09, "LDA": 40.31, "PBE0": 42.09, "ωB97M-V": 42.4, "Hartree–Fock": 44.09, "MP2": 42.55, "CCSD(T)": 43.08, "ZBL": 52.51, "Kr–C": 25.94, "Molière": 30.22}, {"distance_Å": 1.6, "r²SCAN": 27.7, "LDA": 26.2, "PBE0": 27.73, "ωB97M-V": 27.98, "Hartree–Fock": 29.43, "MP2": 28.03, "CCSD(T)": 28.5, "ZBL": 37.29, "Kr–C": 16.62, "Molière": 18.79}, {"distance_Å": 1.8, "r²SCAN": 11.6, "LDA": 10.52, "PBE0": 11.67, "ωB97M-V": 11.83, "Hartree–Fock": 12.93, "MP2": 11.84, "CCSD(T)": 12.2, "ZBL": 19.49, "Kr–C": 6.899, "Molière": 7.352}, {"distance_Å": 2.0, "r²SCAN": 4.295, "LDA": 3.505, "PBE0": 4.374, "ωB97M-V": 4.474, "Hartree–Fock": 5.297, "MP2": 4.541, "CCSD(T)": 4.773, "ZBL": 10.58, "Kr–C": 2.902, "Molière": 2.912}, {"distance_Å": 2.2, "r²SCAN": 1.052, "LDA": 0.462, "PBE0": 1.131, "ωB97M-V": 1.199, "Hartree–Fock": 1.806, "MP2": 1.335, "CCSD(T)": 1.456, "ZBL": 5.909, "Kr–C": 1.233, "Molière": 1.165}, {"distance_Å": 2.4, "r²SCAN": -0.281, "LDA": -0.737, "PBE0": -0.206, "ωB97M-V": -0.147, "Hartree–Fock": 0.308, "MP2": 0.052, "CCSD(T)": 0.08, "ZBL": 3.37, "Kr–C": 0.528, "Molière": 0.47}, {"distance_Å": 2.6, "r²SCAN": -0.724, "LDA": -1.094, "PBE0": -0.654, "ωB97M-V": -0.588, "Hartree–Fock": -0.225, "MP2": -0.341, "CCSD(T)": -0.386, "ZBL": 1.952, "Kr–C": 0.228, "Molière": 0.191}], "closest_approach": {"about": "The turning point of a head-on collision with that energy in the centre-of-mass frame, by interpolating each method's energies.", "values": [{"energy_eV": 1, "distance_Å": {"r²SCAN": 2.205, "LDA": 2.148, "PBE0": 2.213, "ωB97M-V": 2.22, "Hartree–Fock": 2.284, "MP2": 2.236, "CCSD(T)": 2.248, "ZBL": 2.851, "Kr–C": 2.249, "Molière": 2.234}, "formulas'_errors_in_%_of_r²SCAN's_distance": {"ZBL": 29.3, "Kr–C": 2.0, "Molière": 1.3}, "of_the_methods_but_Hartree–Fock": {"spread_in_%_of_r²SCAN's_distance": 4.5, "against_ZBL": "all stop the atoms closer together"}}, {"energy_eV": 3, "distance_Å": {"r²SCAN": 2.061, "LDA": 2.024, "PBE0": 2.065, "ωB97M-V": 2.07, "Hartree–Fock": 2.112, "MP2": 2.075, "CCSD(T)": 2.086, "ZBL": 2.442, "Kr–C": 1.992, "Molière": 1.994}, "formulas'_errors_in_%_of_r²SCAN's_distance": {"ZBL": 18.5, "Kr–C": -3.3, "Molière": -3.3}, "of_the_methods_but_Hartree–Fock": {"spread_in_%_of_r²SCAN's_distance": 3.0, "against_ZBL": "all stop the atoms closer together"}}, {"energy_eV": 10, "distance_Å": {"r²SCAN": 1.832, "LDA": 1.81, "PBE0": 1.834, "ωB97M-V": 1.837, "Hartree–Fock": 1.86, "MP2": 1.837, "CCSD(T)": 1.845, "ZBL": 2.019, "Kr–C": 1.715, "Molière": 1.734}, "formulas'_errors_in_%_of_r²SCAN's_distance": {"ZBL": 10.2, "Kr–C": -6.4, "Molière": -5.4}, "of_the_methods_but_Hartree–Fock": {"spread_in_%_of_r²SCAN's_distance": 1.9, "against_ZBL": "all stop the atoms closer together"}}, {"energy_eV": 30, "distance_Å": {"r²SCAN": 1.581, "LDA": 1.569, "PBE0": 1.581, "ωB97M-V": 1.583, "Hartree–Fock": 1.595, "MP2": 1.584, "CCSD(T)": 1.588, "ZBL": 1.666, "Kr–C": 1.468, "Molière": 1.502}, "formulas'_errors_in_%_of_r²SCAN's_distance": {"ZBL": 5.3, "Kr–C": -7.2, "Molière": -5.0}, "of_the_methods_but_Hartree–Fock": {"spread_in_%_of_r²SCAN's_distance": 1.2, "against_ZBL": "all stop the atoms closer together"}}, {"energy_eV": 100, "distance_Å": {"r²SCAN": 1.293, "LDA": 1.287, "PBE0": 1.293, "ωB97M-V": 1.294, "Hartree–Fock": 1.3, "MP2": 1.296, "CCSD(T)": 1.298, "ZBL": 1.322, "Kr–C": 1.204, "Molière": 1.252}, "formulas'_errors_in_%_of_r²SCAN's_distance": {"ZBL": 2.2, "Kr–C": -6.9, "Molière": -3.2}, "of_the_methods_but_Hartree–Fock": {"spread_in_%_of_r²SCAN's_distance": 0.8, "against_ZBL": "all stop the atoms closer together"}}, {"energy_eV": 300, "distance_Å": {"r²SCAN": 1.042, "LDA": 1.038, "PBE0": 1.042, "ωB97M-V": 1.043, "Hartree–Fock": 1.047, "MP2": 1.045, "CCSD(T)": 1.045, "ZBL": 1.049, "Kr–C": 0.975, "Molière": 1.032}, "formulas'_errors_in_%_of_r²SCAN's_distance": {"ZBL": 0.7, "Kr–C": -6.5, "Molière": -1.0}, "of_the_methods_but_Hartree–Fock": {"spread_in_%_of_r²SCAN's_distance": 0.7, "against_ZBL": "all stop the atoms closer together"}}, {"energy_eV": 1000, "distance_Å": {"r²SCAN": 0.78, "LDA": 0.778, "PBE0": 0.78, "ωB97M-V": 0.78, "Hartree–Fock": 0.783, "MP2": 0.782, "CCSD(T)": 0.782, "ZBL": 0.789, "Kr–C": 0.741, "Molière": 0.8}, "formulas'_errors_in_%_of_r²SCAN's_distance": {"ZBL": 1.2, "Kr–C": -5.0, "Molière": 2.6}, "of_the_methods_but_Hartree–Fock": {"spread_in_%_of_r²SCAN's_distance": 0.5, "against_ZBL": "all stop the atoms closer together"}}, {"energy_eV": 3000, "distance_Å": {"r²SCAN": 0.573, "LDA": 0.572, "PBE0": 0.573, "ωB97M-V": 0.573, "Hartree–Fock": 0.574, "MP2": 0.574, "CCSD(T)": 0.574, "ZBL": 0.585, "Kr–C": 0.553, "Molière": 0.602}, "formulas'_errors_in_%_of_r²SCAN's_distance": {"ZBL": 2.1, "Kr–C": -3.5, "Molière": 5.1}, "of_the_methods_but_Hartree–Fock": {"spread_in_%_of_r²SCAN's_distance": 0.3, "against_ZBL": "all stop the atoms closer together"}}]}, "momentum_transfer_cross_section": {"about": "The classical scattering integral of 1 − cos θ over the impact area, at that energy in the centre-of-mass frame, by our own quadrature. A calculated curve counts only where it's positive, so the pair's attraction is left out. The nuclear stopping is the energy that the moving atom loses to one at rest, integrated over the impact area, and so is that area times half its loss in a head-on collision. It's for the elements' mean masses, and leaves out electronic stopping.", "values": [{"energy_eV": 100, "area_Å²": {"r²SCAN": 5.97, "LDA": 5.9, "PBE0": 5.96, "ωB97M-V": 5.98, "Hartree–Fock": 6.03, "MP2": 5.98, "CCSD(T)": 6.0, "ZBL": 6.29, "Kr–C": 5.12, "Molière": 5.47}, "formulas'_errors_in_%_of_r²SCAN's_area": {"ZBL": 5.4, "Kr–C": -14.1, "Molière": -8.2}, "nuclear_stopping": {"I on Hg": {"energy_in_the_laboratory_eV": 163, "eV_Å²": {"r²SCAN": 462.0, "ZBL": 487.0}}, "Hg on I": {"energy_in_the_laboratory_eV": 258, "eV_Å²": {"r²SCAN": 731.0, "ZBL": 770.0}}}}, {"energy_eV": 300, "area_Å²": {"r²SCAN": 3.95, "LDA": 3.92, "PBE0": 3.95, "ωB97M-V": 3.96, "Hartree–Fock": 3.99, "MP2": 3.97, "CCSD(T)": 3.98, "ZBL": 4.02, "Kr–C": 3.44, "Molière": 3.8}, "formulas'_errors_in_%_of_r²SCAN's_area": {"ZBL": 1.8, "Kr–C": -13.1, "Molière": -3.9}, "nuclear_stopping": {"I on Hg": {"energy_in_the_laboratory_eV": 490, "eV_Å²": {"r²SCAN": 919.0, "ZBL": 935.0}}, "Hg on I": {"energy_in_the_laboratory_eV": 774, "eV_Å²": {"r²SCAN": 1450.0, "ZBL": 1480.0}}}}, {"energy_eV": 1000, "area_Å²": {"r²SCAN": 2.31, "LDA": 2.3, "PBE0": 2.31, "ωB97M-V": 2.31, "Hartree–Fock": 2.33, "MP2": 2.32, "CCSD(T)": 2.32, "ZBL": 2.34, "Kr–C": 2.05, "Molière": 2.36}, "formulas'_errors_in_%_of_r²SCAN's_area": {"ZBL": 1.1, "Kr–C": -11.2, "Molière": 2.2}, "nuclear_stopping": {"I on Hg": {"energy_in_the_laboratory_eV": 1633, "eV_Å²": {"r²SCAN": 1790.0, "ZBL": 1810.0}}, "Hg on I": {"energy_in_the_laboratory_eV": 2581, "eV_Å²": {"r²SCAN": 2830.0, "ZBL": 2860.0}}}}, {"energy_eV": 3000, "area_Å²": {"r²SCAN": 1.29, "LDA": 1.29, "PBE0": 1.29, "ωB97M-V": 1.29, "Hartree–Fock": 1.3, "MP2": 1.29, "CCSD(T)": 1.29, "ZBL": 1.33, "Kr–C": 1.18, "Molière": 1.4}, "formulas'_errors_in_%_of_r²SCAN's_area": {"ZBL": 3.0, "Kr–C": -8.3, "Molière": 8.5}, "nuclear_stopping": {"I on Hg": {"energy_in_the_laboratory_eV": 4898, "eV_Å²": {"r²SCAN": 3000.0, "ZBL": 3090.0}}, "Hg on I": {"energy_in_the_laboratory_eV": 7742, "eV_Å²": {"r²SCAN": 4740.0, "ZBL": 4880.0}}}}]}, "electronic_states": {"about": "In r²SCAN. The screening is the energy as a share of the bare nuclei's repulsion. The spin is the excess of electrons with one spin over those with the other, or 2S. Where S² is well over S(S + 1), the determinant mixes several spin states, and its spin needn't be the true ground state's. Other methods' spins are given where their lowest configuration's differs. A dipole is positive if the second atom's end is. The next configuration's energy is over the lowest's, and is given only where one that was run lies within 1 eV. It has to differ in its numbers of σ, π, δ or φ electrons, or of doubly filled orbitals.", "values": [{"distance_Å": 0.4, "screening": 0.0591, "electrons": "46 σ, 54 π, 25 δ, 8 φ", "spin": 3, "S²": 3.76, "highest_filled_level_eV": -4.07, "dipole_D": -2.72, "starts_tried": 16}, {"distance_Å": 0.45, "screening": 0.0466, "electrons": "46 σ, 53 π, 26 δ, 8 φ", "spin": 3, "S²": 3.76, "highest_filled_level_eV": -3.69, "dipole_D": -0.25, "next_configuration_eV": 0.09, "starts_tried": 23}, {"distance_Å": 0.5, "screening": 0.0376, "electrons": "46 σ, 53 π, 26 δ, 8 φ", "spin": 3, "S²": 3.76, "highest_filled_level_eV": -3.68, "dipole_D": -0.38, "next_configuration_eV": 0.7, "starts_tried": 21}, {"distance_Å": 0.6, "screening": 0.0254, "electrons": "46 σ, 54 π, 25 δ, 8 φ", "spin": 3, "S²": 3.76, "highest_filled_level_eV": -3.84, "dipole_D": -1.78, "spin_in_other_methods": {"Hartree–Fock": 5}, "next_configuration_eV": 0.13, "starts_tried": 26}, {"distance_Å": 0.7, "screening": 0.0172, "electrons": "46 σ, 56 π, 26 δ, 5 φ", "spin": 3, "S²": 3.76, "highest_filled_level_eV": -2.41, "dipole_D": -1.46, "next_configuration_eV": 0.64, "starts_tried": 22}, {"distance_Å": 0.8, "screening": 0.0119, "electrons": "47 σ, 56 π, 26 δ, 4 φ", "spin": 3, "S²": 3.76, "highest_filled_level_eV": -2.15, "dipole_D": 0.35, "next_configuration_eV": 0.31, "starts_tried": 25}, {"distance_Å": 0.9, "screening": 0.00842, "electrons": "49 σ, 56 π, 24 δ, 4 φ", "spin": 1, "S²": 1.28, "highest_filled_level_eV": -2.58, "dipole_D": -0.12, "spin_in_other_methods": {"Hartree–Fock": 3}, "next_configuration_eV": 0.32, "starts_tried": 18}, {"distance_Å": 1.0, "screening": 0.00594, "electrons": "49 σ, 56 π, 24 δ, 4 φ", "spin": 1, "S²": 0.76, "highest_filled_level_eV": -2.38, "dipole_D": -1.01, "starts_tried": 10}, {"distance_Å": 1.1, "screening": 0.00417, "electrons": "49 σ, 56 π, 24 δ, 4 φ", "spin": 1, "S²": 0.75, "highest_filled_level_eV": -2.62, "dipole_D": -1.54, "starts_tried": 9}, {"distance_Å": 1.2, "screening": 0.00294, "electrons": "49 σ, 56 π, 24 δ, 4 φ", "spin": 1, "S²": 0.75, "highest_filled_level_eV": -3.01, "dipole_D": -1.52, "starts_tried": 6}, {"distance_Å": 1.3, "screening": 0.00207, "electrons": "49 σ, 56 π, 24 δ, 4 φ", "spin": 1, "S²": 0.75, "highest_filled_level_eV": -3.38, "dipole_D": -1.27, "starts_tried": 6}, {"distance_Å": 1.4, "screening": 0.00146, "electrons": "49 σ, 56 π, 24 δ, 4 φ", "spin": 1, "S²": 0.75, "highest_filled_level_eV": -3.7, "dipole_D": -1.01, "starts_tried": 6}, {"distance_Å": 1.5, "screening": 0.00103, "electrons": "49 σ, 56 π, 24 δ, 4 φ", "spin": 1, "S²": 0.75, "highest_filled_level_eV": -3.97, "dipole_D": -0.79, "starts_tried": 6}, {"distance_Å": 1.6, "screening": 0.000726, "electrons": "49 σ, 56 π, 24 δ, 4 φ", "spin": 1, "S²": 0.76, "highest_filled_level_eV": -4.21, "dipole_D": -0.6, "starts_tried": 6}, {"distance_Å": 1.8, "screening": 0.000342, "electrons": "49 σ, 56 π, 24 δ, 4 φ", "spin": 1, "S²": 0.76, "highest_filled_level_eV": -4.62, "dipole_D": -0.27, "starts_tried": 6}, {"distance_Å": 2.0, "screening": 0.000141, "electrons": "49 σ, 56 π, 24 δ, 4 φ", "spin": 1, "S²": 0.76, "highest_filled_level_eV": -5.01, "dipole_D": 0.13, "starts_tried": 7}, {"distance_Å": 2.2, "screening": 3.79e-05, "electrons": "49 σ, 56 π, 24 δ, 4 φ", "spin": 1, "S²": 0.76, "highest_filled_level_eV": -5.4, "dipole_D": 0.63, "starts_tried": 6}, {"distance_Å": 2.4, "screening": -1.11e-05, "electrons": "49 σ, 56 π, 24 δ, 4 φ", "spin": 1, "S²": 0.76, "highest_filled_level_eV": -5.76, "dipole_D": 1.21, "starts_tried": 6}, {"distance_Å": 2.6, "screening": -3.08e-05, "electrons": "49 σ, 56 π, 24 δ, 4 φ", "spin": 1, "S²": 0.76, "highest_filled_level_eV": -6.09, "dipole_D": 1.76, "starts_tried": 6}]}, "convergence_with_the_basis": [{"distance_Å": 0.6, "r²SCAN_eV": {"double_zeta": 2626.4, "triple_zeta": 2579.9, "quadruple_zeta": 2566.0}, "triple_over_quadruple_in_%": 0.5}, {"distance_Å": 1.0, "r²SCAN_eV": {"double_zeta": 368.8, "triple_zeta": 362.7, "quadruple_zeta": 360.9}, "triple_over_quadruple_in_%": 0.5}, {"distance_Å": 1.6, "r²SCAN_eV": {"double_zeta": 28.35, "triple_zeta": 27.7, "quadruple_zeta": 27.5}, "triple_over_quadruple_in_%": 0.7}, {"distance_Å": 2.0, "r²SCAN_eV": {"double_zeta": 4.481, "triple_zeta": 4.295, "quadruple_zeta": 4.242}, "triple_over_quadruple_in_%": 1.2}], "against_VASP": {"about": "How close VASP's PAW files can come. These are other runs than those above: r²SCAN without spin and with Fermi smearing of 0.3 eV, for the pair and its atoms, so that both codes treat spin and occupations alike. The values are free energies. VASP had its PBE-made files, a cubic box of 11 Å and the stated cutoff. Its error is against PySCF with all electrons, and includes those of its frozen cores, its overlapping spheres, its cutoff and its box, and that of PySCF's basis. The box's reached 3.5% in tests with Cs, at 3 eV. VASP's error is given as a percentage only where the all-electron repulsion is over 3 eV. A null is a run that didn't converge or finish, as VASP's may not where its spheres overlap far.", "values": [{"distance_Å": 1.1, "all_electrons_eV": 232.0, "VASP_eV": {"I and Hg at 400 eV": 121.4, "I_sv_GW and Hg_sv_GW at 900 eV": 231.7}, "error_in_%": {"I and Hg at 400 eV": -47.7, "I_sv_GW and Hg_sv_GW at 900 eV": -0.1}}, {"distance_Å": 1.2, "all_electrons_eV": 149.6, "VASP_eV": {"I and Hg at 400 eV": 91.46, "I_sv_GW and Hg_sv_GW at 900 eV": 151.5}, "error_in_%": {"I and Hg at 400 eV": -38.9, "I_sv_GW and Hg_sv_GW at 900 eV": 1.2}}, {"distance_Å": 1.3, "all_electrons_eV": 97.58, "VASP_eV": {"I and Hg at 400 eV": 68.84, "I_sv_GW and Hg_sv_GW at 900 eV": 99.82}, "error_in_%": {"I and Hg at 400 eV": -29.5, "I_sv_GW and Hg_sv_GW at 900 eV": 2.3}}, {"distance_Å": 1.4, "all_electrons_eV": 64.2, "VASP_eV": {"I and Hg at 400 eV": 51.0, "I_sv_GW and Hg_sv_GW at 900 eV": 65.8}, "error_in_%": {"I and Hg at 400 eV": -20.6, "I_sv_GW and Hg_sv_GW at 900 eV": 2.5}}, {"distance_Å": 1.5, "all_electrons_eV": 42.46, "VASP_eV": {"I and Hg at 400 eV": 36.87, "I_sv_GW and Hg_sv_GW at 900 eV": 43.25}, "error_in_%": {"I and Hg at 400 eV": -13.2, "I_sv_GW and Hg_sv_GW at 900 eV": 1.9}}, {"distance_Å": 1.6, "all_electrons_eV": 28.09, "VASP_eV": {"I and Hg at 400 eV": 25.96, "I_sv_GW and Hg_sv_GW at 900 eV": 28.39}, "error_in_%": {"I and Hg at 400 eV": -7.6, "I_sv_GW and Hg_sv_GW at 900 eV": 1.1}}, {"distance_Å": 1.8, "all_electrons_eV": 12.01, "VASP_eV": {"I and Hg at 400 eV": 11.9, "I_sv_GW and Hg_sv_GW at 900 eV": 12.03}, "error_in_%": {"I and Hg at 400 eV": -1.0, "I_sv_GW and Hg_sv_GW at 900 eV": 0.1}}, {"distance_Å": 2.0, "all_electrons_eV": 4.707, "VASP_eV": {"I and Hg at 400 eV": 4.795, "I_sv_GW and Hg_sv_GW at 900 eV": 4.703}, "error_in_%": {"I and Hg at 400 eV": 1.9, "I_sv_GW and Hg_sv_GW at 900 eV": -0.1}}, {"distance_Å": 2.2, "all_electrons_eV": 1.442, "VASP_eV": {"I and Hg at 400 eV": 1.506, "I_sv_GW and Hg_sv_GW at 900 eV": 1.45}}, {"distance_Å": 2.4, "all_electrons_eV": 0.074, "VASP_eV": {"I and Hg at 400 eV": 0.119, "I_sv_GW and Hg_sv_GW at 900 eV": 0.089}}]}, "run_times": ["a free atom's levels in PySCF, in r²SCAN and then Hartree–Fock, to choose its frozen core, 2 runs (1 atoms): 8 to 10 s each on 16 vCPUs (AMD EPYC).", "all-electron runs of a free atom in PySCF: a search of its configurations in r²SCAN, and then LDA, PBE0, ωB97M-V, Hartree–Fock, MP2 and CCSD(T), 2 runs (1 atoms): 36 to 48 s each on 16 vCPUs (AMD EPYC, Intel Xeon).", "all-electron runs of the pair at each distance in PySCF: a search of its configurations in r²SCAN, and then LDA, PBE0, ωB97M-V, Hartree–Fock, MP2 and CCSD(T) (2 atoms): 6,250 s on 32 vCPUs (AMD EPYC).", "a search of the pair's configurations, in all-electron Hartree–Fock in PySCF (2 atoms): 856 s on 32 vCPUs (Intel Xeon).", "all-electron r²SCAN single points without spin in PySCF, of the pair and its atoms (2 atoms): 319 s on 16 vCPUs (AMD EPYC)."]}